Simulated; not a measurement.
{"formula": "Sr11CaSb9", "space_group": "Iba2", "property": "Mössbauer parameters", "of": {"nucleus": "121Sb"}, "method": {"name": "r²SCAN+rVV10", "program": "dft", "known_error": "In our tests its isomer shifts missed 16 measured ones by 0.5 mm/s on average, and its quadrupole couplings missed 83 measured ones of various elements, three of them Sb's, by 10% in the median."}, "notes": ["The parameters are for atoms at rest. Velocities are for the γ ray of 37.13 keV. The coupling is eQVzz, for the ground level's tabulated quadrupole moment Q of −543 mb (Stone, IAEA, INDC(NDS)-0833, 2021). A site's number counts its element's sites in the structure's order.", "The isomer shift is against InSb, from the density at the nucleus by a straight line that is fitted to the measured shifts of 16 sites. In our tests that line put InSb itself at +0.47 mm/s, and not at zero. How well it ranks similar crystals hasn't been tested.", "Spin–orbit coupling is left out, which can move the gradients at and beside Sb. In our tests it moved some heavy elements' by next to nothing, and Bi's in Bi₂Se₃ by over half.", "Where the asymmetry is near 1, the signs and Vzz's axis say little."], "values": {"sites": {"Sb1": {"isomer_shift_mm_per_s": 1.54, "quadrupole_coupling_mm_per_s": -4.33, "Vzz_1e21_V_per_m2": 9.88, "asymmetry": 0.27, "Vzz_axis": "along b"}, "Sb2": {"isomer_shift_mm_per_s": 0.42, "quadrupole_coupling_mm_per_s": -15.62, "Vzz_1e21_V_per_m2": 35.6, "asymmetry": 0.58, "Vzz_axis": "towards a neighbouring Sb"}, "Sb3": {"isomer_shift_mm_per_s": 1.23, "quadrupole_coupling_mm_per_s": -3.29, "Vzz_1e21_V_per_m2": 7.5, "asymmetry": 0.94, "Vzz_axis": "at 78° to its shortest bond (to Ca)"}, "Sb4": {"isomer_shift_mm_per_s": 1.01, "quadrupole_coupling_mm_per_s": 2.96, "Vzz_1e21_V_per_m2": -6.76, "asymmetry": 0.57, "Vzz_axis": "at 87° to its shortest bond (to Ca)"}, "Sb5": {"isomer_shift_mm_per_s": 0.92, "quadrupole_coupling_mm_per_s": 4.37, "Vzz_1e21_V_per_m2": -9.97, "asymmetry": 0.38, "Vzz_axis": "at 71° to its shortest bond (to Sr)"}}, "mean_isomer_shift_mm_per_s": 0.97}, "structure": {"cell": {"a": 12.53, "b": 13.341, "c": 17.479}, "sites": [["Sr", "4a", 0, 0, 0], ["Sr", "8c", 0.0784, 0.2782, 0.0028], ["Sr", "8c", 0.0861, 0.2767, 0.6853], ["Sr", "8c", 0.1681, 0.1833, 0.3439], ["Sr", "8c", 0.1835, 0.4434, 0.4741], ["Sr", "8c", 0.1853, 0.4422, 0.2141], ["Ca", "4a", 0, 0, 0.2292], ["Sb", "4b", 0, 0.5, 0.095], ["Sb", "8c", 0.0324, 0.3969, 0.8431], ["Sb", "8c", 0.1308, 0.1216, 0.8477], ["Sb", "8c", 0.1579, 0.1492, 0.155], ["Sb", "8c", 0.1719, 0.1697, 0.5294]], "relaxed_in": "r²SCAN+rVV10", "starting_structure": "a guess, made by putting other elements into another crystal's structure, and relaxing or resizing it with learned potentials"}, "ground_state": {"method": "r²SCAN+rVV10", "program": "dft", "energy_above_hull_meV_per_atom": 13, "magnetic_order": "none"}, "notes_on_the_results": {"notes": ["By Löwdin's projections, Sb1's valence shell holds 1.43 s and 4.03 p electrons, of which the p orbital along the axis of Vzz holds 1.31 electrons, and the two across it 1.36 each on average; Sb2's valence shell holds 1.52 s and 3.75 p electrons, of which the p orbital along the axis of Vzz holds 0.96 electrons, and the two across it 1.39 each on average; Sb5's valence shell holds 1.48 s and 3.93 p electrons, of which the p orbital along the axis of Vzz holds 1.37 electrons, and the two across it 1.28 each on average. These counts move charge from anions to cations, so they compare only between sites with like neighbours, and to about 0.03 electron. In our tests such counts followed large changes of a gradient, but not always those of about 10%. In a few test crystals an s electron was worth about −19 mm/s of shift, and a p electron +1.", "The remaining notes are on the crystal's structure and ground state.", "The ground state's Fermi level lies about 0.3 eV below a gap of about 1.1 eV, with 2 holes between them for every 42 atoms."]}, "run_times": {"this_property": ["r²SCAN+rVV10 single point with electric field gradients, 2 runs (42 atoms): 76 s (72 k-points) and 86 s (45 k-points) on 16 vCPUs.", "r²SCAN+rVV10 single point (42 atoms, 72 k-points): 3.1 min on 16 vCPUs (Intel Xeon).", "Together these used 93 vCPU-minutes."]}}